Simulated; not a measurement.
{"material": "amorphous Sc₁O₀.₉₁N₀.₃₉ on SiGe", "family": "amorphous insulators on silicon, germanium and other cubic channels", "design": {"channel": "SiGe", "host": "Sc", "guest": null, "share": 0.4, "nitrogen": 0.3}, "what": "one periodic stack of amorphous Sc₁O₀.₉₁N₀.₃₉ and SiGe(001), with two interfaces", "formula": "Sc56Ge44N26O61Si44", "method": "A stack is periodic, with two abrupt interfaces on SiGe(001), and has no native oxide, interlayer, hydrogen or fixed charge. The insulator has just enough extra anions to take the electrons of the faces' cut bonds. The channel is an unstrained, ordered cell of eight atoms, and not a random alloy. The insulator was melted and quenched between the faces by the learned potential PET-MAD, with every mass set to 25 u, under restraints that keep the channel whole, its back bonds free of anions, the anions apart and the film unpolarised. Then r²SCAN relaxed it for up to about eight steps at one k-point, with the channel's inner planes held, and lined up the two sides by the potentials at their atoms. The insulator's edges are medians over 6 cells of the glass alone, which PET-MAD quenched and r²SCAN relaxed. They are from PBE0 with 1/ε∞ of exact exchange, in one snapshot of PET-MAD's zero-point and 300 K vibrations. The channel's edges are HSE06's at r²SCAN's lattice, with the valence edge raised as spin–orbit coupling raises r²SCAN's. The code is our DFT code, but for the channel's lattice and spin–orbit shift and the glass's ε∞, which are VASP's.", "check_against_measurements": {"summary": "This method failed its check, against internal photoemission from one group on 12 channels and photoemission from seven groups on silicon. Between channels, a change in the insulator's conduction edge over the channel's valence edge was 0.68 eV off (root mean square), where 0.5 was allowed and predicting no change gives 0.70. A change of insulator was 0.69 eV off for electrons, against 0.64, and 0.87 for holes, against 0.92. Without silica, both were about twice as far off as predicting no change. Against internal photoemission, the conduction edges of insulators other than silica lay 0.5 eV too low on silicon, on average, and 0.5 eV too high on germanium. Barriers for holes were 0.7 eV too high on average, and Al₂O₃'s and HfO₂'s on silicon 0.9 to 2.3 eV too high. Nine of the alloy channels weren't compared, SiGe among them. The channel's gap, which the barrier for electrons subtracts, is unchecked, as are the density, the permittivity and the bonds.", "properties": {}}, "caveats": ["The potential feels no long-range field, and it sets where the ions near the interface end up, and so the interface's dipole. Melting eight pairs again in r²SCAN moved their mean barriers by up to 0.7 eV, and the standard errors leave that out.", "A stack has a gap if r²SCAN gives it over 0.3 eV at its one k-point. The others are averaged in, and the mean is unsound if they are the majority.", "By our own rule, a cell is partly crystallised if its cations' strongest Bragg peak is over half a perfect crystal's. Glassy ones have 0.15 to 0.4 of it, and some lie between.", "The hybrid's gaps of these glasses can miss those of real films by about 2 eV either way. Silica's is 9.9 eV against a measured 8.9 (Afanas'ev and Stesmans, 2000)."], "this_stack": {"electron_barrier_ev": 1.641, "hole_barrier_ev": 1.447, "r2scan_gap_at_one_k_point_ev": 0.609}, "mean_of_all_stacks": {"electron_barrier_ev": 1.662, "hole_barrier_ev": 1.426, "percent_with_a_gap": 50.0}, "partly_crystallised": false, "strongest_bragg_peak_of_the_cations": 0.401, "mean_atom_of_the_channel_faces": {"bonds_to_insulator_anions": 1.812, "bonds_to_insulator_cations": 0.062, "bonds_along_the_face": 0.0, "share_with_under_four_bonds": 0.188}, "largest_force_left_ev_angstrom": 0.049, "quench_ps": 13.8, "structure_from_learned_potential": {"lattice_angstrom": [[11.106, 0.0, 0.0], [0.0, 11.106, 0.0], [0.0, 0.0, 30.973]], "sites_fractional": [["Si", 0.0131, 0.0329, 0.4533], ["Ge", 0.217, 0.22, 0.4424], ["Si", 0.0263, 0.5391, 0.4605], ["Ge", 0.2181, 0.7374, 0.442], ["Si", 0.5116, 0.012, 0.4493], ["Ge", 0.7184, 0.2155, 0.4385], ["Si", 0.5189, 0.5322, 0.4559], ["Ge", 0.728, 0.723, 0.4513], ["Si", 0.114, 0.3878, 0.4096], ["Ge", 0.3813, 0.1256, 0.4032], ["Si", 0.1096, 0.8889, 0.4048], ["Ge", 0.3802, 0.6267, 0.4057], ["Si", 0.6143, 0.3857, 0.4064], ["Ge", 0.8839, 0.124, 0.3995], ["Si", 0.6228, 0.875, 0.4058], ["Ge", 0.8814, 0.6195, 0.4073], ["Si", 0.0059, 0.2574, 0.3594], ["Ge", 0.2459, 0.0007, 0.3592], ["Si", 0.9995, 0.749, 0.3603], ["Ge", 0.2465, 0.4994, 0.3612], ["Si", 0.5028, 0.2558, 0.3594], ["Ge", 0.7483, 0.9959, 0.3587], ["Si", 0.5039, 0.7513, 0.3598], ["Ge", 0.7489, 0.4995, 0.3605], ["Si", 0.1223, 0.125, 0.3138], ["Ge", 0.3778, 0.375, 0.3138], ["Si", 0.1223, 0.625, 0.3138], ["Ge", 0.3778, 0.875, 0.3138], ["Si", 0.6223, 0.125, 0.3138], ["Ge", 0.8778, 0.375, 0.3138], ["Si", 0.6223, 0.625, 0.3138], ["Ge", 0.8778, 0.875, 0.3138], ["Si", 0.0027, 0.0, 0.2689], ["Ge", 0.2472, 0.25, 0.2689], ["Si", 0.0027, 0.5, 0.2689], ["Ge", 0.2472, 0.75, 0.2689], ["Si", 0.5027, 0.0, 0.2689], ["Ge", 0.7472, 0.25, 0.2689], ["Si", 0.5027, 0.5, 0.2689], ["Ge", 0.7472, 0.75, 0.2689], ["Si", 0.1223, 0.375, 0.2241], ["Ge", 0.3778, 0.125, 0.2241], ["Si", 0.1223, 0.875, 0.2241], ["Ge", 0.3778, 0.625, 0.2241], ["Si", 0.6223, 0.375, 0.2241], ["Ge", 0.8778, 0.125, 0.2241], ["Si", 0.6223, 0.875, 0.2241], ["Ge", 0.8778, 0.625, 0.2241], ["Si", 0.0027, 0.25, 0.1793], ["Ge", 0.2472, 0.0, 0.1793], ["Si", 0.0027, 0.75, 0.1793], ["Ge", 0.2472, 0.5, 0.1793], ["Si", 0.5027, 0.25, 0.1793], ["Ge", 0.7472, 0.0, 0.1793], ["Si", 0.5027, 0.75, 0.1793], ["Ge", 0.7472, 0.5, 0.1793], ["Si", 0.1223, 0.125, 0.1345], ["Ge", 0.3778, 0.375, 0.1345], ["Si", 0.1223, 0.625, 0.1345], ["Ge", 0.3778, 0.875, 0.1345], ["Si", 0.6223, 0.125, 0.1345], ["Ge", 0.8778, 0.375, 0.1345], ["Si", 0.6223, 0.625, 0.1345], ["Ge", 0.8778, 0.875, 0.1345], ["Si", 0.0021, 0.999, 0.0884], ["Ge", 0.2491, 0.2468, 0.0881], ["Si", 0.0003, 0.5006, 0.0884], ["Ge", 0.2475, 0.7531, 0.0883], ["Si", 0.5061, 0.9939, 0.0869], ["Ge", 0.7573, 0.2418, 0.0884], ["Si", 0.5024, 0.5012, 0.0909], ["Ge", 0.7456, 0.7542, 0.0863], ["Si", 0.1113, 0.3638, 0.044], ["Ge", 0.3822, 0.1199, 0.0431], ["Si", 0.1256, 0.8814, 0.0422], ["Ge", 0.3836, 0.6266, 0.0445], ["Si", 0.6287, 0.3774, 0.0498], ["Ge", 0.88, 0.1112, 0.0393], ["Si", 0.6225, 0.8733, 0.0357], ["Ge", 0.8842, 0.6343, 0.0416], ["Si", 0.018, 0.2236, 0.9941], ["Ge", 0.2316, 0.0243, 0.9933], ["Si", 0.0309, 0.7394, 0.9974], ["Ge", 0.223, 0.5184, 0.0088], ["Si", 0.5268, 0.2412, 0.0065], ["Ge", 0.7264, 0.0227, 0.9848], ["Si", 0.5143, 0.7251, 0.9932], ["Ge", 0.7341, 0.513, 0.0015], ["Sc", 0.916, 0.6935, 0.8299], ["O", 0.0918, 0.8896, 0.6378], ["N", 0.3706, 0.5906, 0.676], ["O", 0.6029, 0.6086, 0.9779], ["O", 0.1926, 0.4299, 0.555], ["Sc", 0.7773, 0.2325, 0.927], ["N", 0.4337, 0.1043, 0.6552], ["O", 0.1084, 0.6567, 0.5951], ["N", 0.5675, 0.4832, 0.7936], ["O", 0.7605, 0.506, 0.7236], ["Sc", 0.7172, 0.5961, 0.7765], ["Sc", 0.2387, 0.009, 0.7599], ["Sc", 0.1896, 0.5241, 0.7777], ["O", 0.8129, 0.7363, 0.5019], ["O", 0.9484, 0.5966, 0.8888], ["N", 0.3738, 0.9585, 0.577], ["O", 0.6242, 0.9748, 0.5533], ["O", 0.927, 0.2771, 0.9582], ["Sc", 0.0116, 0.0088, 0.589], ["N", 0.1204, 0.6527, 0.4774], ["Sc", 0.4199, 0.079, 0.8304], ["N", 0.8743, 0.9519, 0.7183], ["O", 0.0196, 0.0414, 0.8926], ["O", 0.6127, 0.5225, 0.879], ["O", 0.8119, 0.0306, 0.823], ["O", 0.4111, 0.207, 0.5512], ["O", 0.0759, 0.6597, 0.7989], ["Sc", 0.4522, 0.5619, 0.8443], ["O", 0.9172, 0.9703, 0.487], ["O", 0.9115, 0.3422, 0.5799], ["Sc", 0.2499, 0.0413, 0.5356], ["Sc", 0.7516, 0.0773, 0.5198], ["O", 0.3643, 0.7035, 0.5608], ["Sc", 0.4789, 0.8525, 0.5401], ["Sc", 0.0428, 0.982, 0.6917], ["N", 0.1342, 0.1115, 0.4739], ["Sc", 0.9959, 0.7167, 0.7348], ["N", 0.6279, 0.157, 0.977], ["O", 0.6957, 0.0627, 0.6332], ["Sc", 0.372, 0.8472, 0.8988], ["N", 0.3029, 0.9348, 0.8208], ["Sc", 0.4991, 0.1605, 0.922], ["O", 0.3955, 0.4865, 0.9021], ["N", 0.1086, 0.8685, 0.7442], ["O", 0.8721, 0.7055, 0.6797], ["Sc", 0.7217, 0.6353, 0.548], ["Sc", 0.3407, 0.2261, 0.7023], ["Sc", 0.8361, 0.3713, 0.5249], ["Sc", 0.6752, 0.3497, 0.7167], ["N", 0.1848, 0.1076, 0.6916], ["O", 0.8099, 0.235, 0.4867], ["O", 0.3505, 0.1911, 0.8849], ["Sc", 0.9137, 0.9018, 0.905], ["O", 0.8643, 0.5883, 0.5966], ["Sc", 0.9624, 0.7366, 0.6229], ["O", 0.9849, 0.7927, 0.9508], ["O", 0.3778, 0.8989, 0.7333], ["Sc", 0.1102, 0.636, 0.9159], ["N", 0.6066, 0.6396, 0.4782], ["O", 0.2182, 0.7481, 0.8831], ["Sc", 0.4458, 0.3318, 0.7826], ["N", 0.8842, 0.8518, 0.5812], ["Sc", 0.7673, 0.5991, 0.8974], ["N", 0.5628, 0.9648, 0.8124], ["Sc", 0.999, 0.4134, 0.8605], ["Sc", 0.2041, 0.4817, 0.6788], ["N", 0.1272, 0.9074, 0.5464], ["Sc", 0.7388, 0.8184, 0.7178], ["Sc", 0.7999, 0.2169, 0.6082], ["O", 0.277, 0.9777, 0.9389], ["O", 0.0664, 0.4158, 0.6428], ["O", 0.7493, 0.3307, 0.6582], ["O", 0.7526, 0.2057, 0.7413], ["Sc", 0.656, 0.927, 0.8675], ["O", 0.4507, 0.7752, 0.9508], ["Sc", 0.2833, 0.2948, 0.5846], ["Sc", 0.0933, 0.2283, 0.6492], ["O", 0.0527, 0.4161, 0.7994], ["O", 0.2937, 0.3348, 0.6486], ["N", 0.1301, 0.629, 0.9829], ["Sc", 0.6744, 0.3761, 0.8411], ["Sc", 0.1586, 0.2635, 0.7915], ["O", 0.6852, 0.4602, 0.5363], ["Sc", 0.6724, 0.0875, 0.784], ["O", 0.7466, 0.4579, 0.9468], ["N", 0.3329, 0.1728, 0.7732], ["Sc", 0.4661, 0.4419, 0.6507], ["N", 0.6081, 0.5584, 0.6447], ["Sc", 0.7801, 0.528, 0.6557], ["O", 0.6153, 0.8316, 0.6594], ["Sc", 0.7135, 0.895, 0.6035], ["Sc", 0.5176, 0.096, 0.5915], ["Sc", 0.1761, 0.117, 0.9066], ["O", 0.4415, 0.4604, 0.4939], ["O", 0.5014, 0.9956, 0.8941], ["O", 0.6567, 0.2221, 0.5642], ["N", 0.1137, 0.2511, 0.8591], ["Sc", 0.2284, 0.7994, 0.5902], ["O", 0.576, 0.2282, 0.8129], ["Sc", 0.9738, 0.8198, 0.5215], ["Sc", 0.5422, 0.447, 0.933], ["O", 0.8442, 0.289, 0.8654], ["Sc", 0.2731, 0.3673, 0.8774], ["O", 0.051, 0.1019, 0.7878], ["O", 0.4688, 0.7432, 0.8515], ["O", 0.641, 0.9931, 0.7247], ["O", 0.9436, 0.1235, 0.6514], ["Sc", 0.4996, 0.956, 0.6878], ["N", 0.1365, 0.1483, 0.9727], ["O", 0.8028, 0.5318, 0.8317], ["O", 0.1367, 0.6205, 0.7131], ["N", 0.1711, 0.1407, 0.5942], ["O", 0.7751, 0.7783, 0.8792], ["O", 0.453, 0.3078, 0.9665], ["Sc", 0.2785, 0.0194, 0.6371], ["O", 0.3373, 0.8334, 0.6516], ["O", 0.4283, 0.4353, 0.581], ["N", 0.6219, 0.1059, 0.467], ["Sc", 0.1664, 0.8077, 0.8245], ["N", 0.8408, 0.7492, 0.7728], ["O", 0.8739, 0.1026, 0.5645], ["O", 0.6071, 0.7495, 0.577], ["N", 0.4855, 0.3652, 0.7145], ["Sc", 0.5031, 0.7025, 0.6333], ["Sc", 0.7801, 0.0895, 0.6925], ["O", 0.2102, 0.3806, 0.7323], ["O", 0.5904, 0.7152, 0.7477], ["O", 0.1392, 0.4714, 0.8977], ["Sc", 0.4557, 0.8267, 0.7918], ["Sc", 0.3262, 0.5394, 0.5396], ["O", 0.9962, 0.8547, 0.8414], ["Sc", 0.9609, 0.146, 0.8457], ["O", 0.6118, 0.29, 0.8991], ["O", 0.3426, 0.6636, 0.7672], ["Sc", 0.2769, 0.7497, 0.7082], ["Sc", 0.478, 0.5706, 0.735], ["O", 0.9621, 0.4842, 0.5035], ["N", 0.3153, 0.4312, 0.8173], ["Sc", 0.0316, 0.4838, 0.5841], ["Sc", 0.9365, 0.9431, 0.7816], ["O", 0.4274, 0.9461, 0.4857], ["Sc", 0.5392, 0.3465, 0.5404], ["N", 0.7728, 0.0212, 0.9256]]}, "structure_after_r2scan": {"lattice_angstrom": [[11.106, 0.0, 0.0], [0.0, 11.106, 0.0], [0.0, 0.0, 30.973]], "sites_fractional": [["Si", 0.0117, 0.0301, 0.4521], ["Ge", 0.2117, 0.215, 0.4393], ["Si", 0.0195, 0.5359, 0.4592], ["Ge", 0.2094, 0.7322, 0.4394], ["Si", 0.5118, 0.014, 0.4504], ["Ge", 0.7184, 0.216, 0.4392], ["Si", 0.5183, 0.5291, 0.4558], ["Ge", 0.7246, 0.7209, 0.4527], ["Si", 0.112, 0.3861, 0.4086], ["Ge", 0.3835, 0.1265, 0.4035], ["Si", 0.1097, 0.8893, 0.4037], ["Ge", 0.3781, 0.623, 0.4061], ["Si", 0.6161, 0.385, 0.407], ["Ge", 0.881, 0.1247, 0.3995], ["Si", 0.6218, 0.8745, 0.4075], ["Ge", 0.8755, 0.6203, 0.4072], ["Si", 0.003, 0.2557, 0.3585], ["Ge", 0.2463, 0.0016, 0.3589], ["Si", 0.9981, 0.7478, 0.3601], ["Ge", 0.245, 0.4974, 0.3602], ["Si", 0.5032, 0.2561, 0.3592], ["Ge", 0.7464, 0.9939, 0.3588], ["Si", 0.5028, 0.7509, 0.3604], ["Ge", 0.7482, 0.4983, 0.3597], ["Si", 0.1223, 0.125, 0.3138], ["Ge", 0.3778, 0.375, 0.3138], ["Si", 0.1223, 0.625, 0.3138], ["Ge", 0.3778, 0.875, 0.3138], ["Si", 0.6223, 0.125, 0.3138], ["Ge", 0.8778, 0.375, 0.3138], ["Si", 0.6223, 0.625, 0.3138], ["Ge", 0.8778, 0.875, 0.3138], ["Si", 0.0027, 0.0, 0.2689], ["Ge", 0.2472, 0.25, 0.2689], ["Si", 0.0027, 0.5, 0.2689], ["Ge", 0.2472, 0.75, 0.2689], ["Si", 0.5027, 0.0, 0.2689], ["Ge", 0.7472, 0.25, 0.2689], ["Si", 0.5027, 0.5, 0.2689], ["Ge", 0.7472, 0.75, 0.2689], ["Si", 0.1223, 0.375, 0.2241], ["Ge", 0.3778, 0.125, 0.2241], ["Si", 0.1223, 0.875, 0.2241], ["Ge", 0.3778, 0.625, 0.2241], ["Si", 0.6223, 0.375, 0.2241], ["Ge", 0.8778, 0.125, 0.2241], ["Si", 0.6223, 0.875, 0.2241], ["Ge", 0.8778, 0.625, 0.2241], ["Si", 0.0027, 0.25, 0.1793], ["Ge", 0.2472, 0.0, 0.1793], ["Si", 0.0027, 0.75, 0.1793], ["Ge", 0.2472, 0.5, 0.1793], ["Si", 0.5027, 0.25, 0.1793], ["Ge", 0.7472, 0.0, 0.1793], ["Si", 0.5027, 0.75, 0.1793], ["Ge", 0.7472, 0.5, 0.1793], ["Si", 0.1223, 0.125, 0.1345], ["Ge", 0.3778, 0.375, 0.1345], ["Si", 0.1223, 0.625, 0.1345], ["Ge", 0.3778, 0.875, 0.1345], ["Si", 0.6223, 0.125, 0.1345], ["Ge", 0.8778, 0.375, 0.1345], ["Si", 0.6223, 0.625, 0.1345], ["Ge", 0.8778, 0.875, 0.1345], ["Si", 0.0023, 0.9983, 0.0888], ["Ge", 0.2478, 0.2471, 0.0886], ["Si", 0.9987, 0.5024, 0.0883], ["Ge", 0.2463, 0.7531, 0.0888], ["Si", 0.5044, 0.9949, 0.0873], ["Ge", 0.7572, 0.2424, 0.0888], ["Si", 0.5034, 0.4999, 0.0912], ["Ge", 0.7463, 0.7534, 0.0874], ["Si", 0.1083, 0.3612, 0.0444], ["Ge", 0.3819, 0.1228, 0.0432], ["Si", 0.1255, 0.8805, 0.0422], ["Ge", 0.385, 0.6273, 0.0458], ["Si", 0.6287, 0.376, 0.0491], ["Ge", 0.8808, 0.1125, 0.0402], ["Si", 0.6223, 0.871, 0.0378], ["Ge", 0.8847, 0.6381, 0.0415], ["Si", 0.0184, 0.2214, 0.9942], ["Ge", 0.2325, 0.0234, 0.9942], ["Si", 0.0325, 0.7398, 0.9961], ["Ge", 0.216, 0.5249, 0.0155], ["Si", 0.5291, 0.2377, 0.0058], ["Ge", 0.7292, 0.0161, 0.9884], ["Si", 0.514, 0.7251, 0.9952], ["Ge", 0.7339, 0.5181, 0.0034], ["Sc", 0.9311, 0.6857, 0.8292], ["O", 0.1053, 0.8802, 0.6353], ["N", 0.3891, 0.5811, 0.6769], ["O", 0.6006, 0.6078, 0.9815], ["O", 0.2052, 0.4212, 0.5552], ["Sc", 0.7952, 0.2046, 0.9236], ["N", 0.4467, 0.0931, 0.6548], ["O", 0.1193, 0.6464, 0.5944], ["N", 0.5835, 0.4714, 0.794], ["O", 0.7689, 0.5009, 0.7222], ["Sc", 0.7315, 0.5867, 0.7763], ["Sc", 0.2506, 0.0007, 0.7594], ["Sc", 0.2035, 0.5123, 0.7767], ["O", 0.8132, 0.7294, 0.5026], ["O", 0.9655, 0.5862, 0.8876], ["N", 0.3818, 0.9476, 0.5766], ["O", 0.6314, 0.968, 0.5521], ["O", 0.9296, 0.2735, 0.9575], ["Sc", 0.0218, 0.0016, 0.5873], ["N", 0.1015, 0.66, 0.4737], ["Sc", 0.4327, 0.0681, 0.8308], ["N", 0.8901, 0.9403, 0.7171], ["O", 0.0187, 0.043, 0.8922], ["O", 0.6288, 0.5124, 0.8785], ["O", 0.8396, 0.0291, 0.8173], ["O", 0.4188, 0.1949, 0.5503], ["O", 0.0884, 0.6475, 0.7979], ["Sc", 0.4697, 0.5543, 0.8438], ["O", 0.9194, 0.9666, 0.4867], ["O", 0.9194, 0.3351, 0.581], ["Sc", 0.265, 0.0314, 0.5341], ["Sc", 0.7579, 0.0725, 0.5195], ["O", 0.3767, 0.6944, 0.562], ["Sc", 0.4888, 0.8434, 0.5389], ["Sc", 0.0571, 0.9687, 0.6899], ["N", 0.1378, 0.1033, 0.4714], ["Sc", 0.0113, 0.7022, 0.7337], ["N", 0.6265, 0.1449, 0.9791], ["O", 0.7053, 0.0535, 0.6334], ["Sc", 0.3688, 0.8472, 0.901], ["N", 0.3165, 0.9233, 0.821], ["Sc", 0.5124, 0.1523, 0.9212], ["O", 0.4134, 0.4791, 0.9004], ["N", 0.1266, 0.8539, 0.7423], ["O", 0.8883, 0.695, 0.679], ["Sc", 0.7295, 0.6243, 0.5501], ["Sc", 0.3571, 0.2154, 0.7012], ["Sc", 0.8429, 0.3635, 0.5258], ["Sc", 0.6915, 0.3399, 0.7175], ["N", 0.198, 0.0969, 0.6912], ["O", 0.8149, 0.2301, 0.4866], ["O", 0.3609, 0.1819, 0.8858], ["Sc", 0.9148, 0.8983, 0.9033], ["O", 0.8741, 0.5801, 0.595], ["Sc", 0.9725, 0.7269, 0.6214], ["O", 0.9887, 0.7901, 0.9492], ["O", 0.393, 0.8883, 0.7331], ["Sc", 0.1233, 0.625, 0.9155], ["N", 0.6001, 0.6401, 0.4784], ["O", 0.2335, 0.7343, 0.8817], ["Sc", 0.4642, 0.3191, 0.7824], ["N", 0.8943, 0.8446, 0.5805], ["Sc", 0.7851, 0.5888, 0.8964], ["N", 0.5767, 0.9513, 0.8125], ["Sc", 0.0151, 0.4033, 0.8596], ["Sc", 0.2213, 0.4701, 0.6784], ["N", 0.1359, 0.8989, 0.5439], ["Sc", 0.7547, 0.8066, 0.7167], ["Sc", 0.8088, 0.2075, 0.6088], ["O", 0.274, 0.9714, 0.9398], ["O", 0.0836, 0.4044, 0.6419], ["O", 0.7576, 0.3248, 0.6579], ["O", 0.7659, 0.1939, 0.7412], ["Sc", 0.63, 0.8749, 0.8674], ["O", 0.4521, 0.7741, 0.9523], ["Sc", 0.2939, 0.2844, 0.5846], ["Sc", 0.1045, 0.2167, 0.6492], ["O", 0.0686, 0.4042, 0.7985], ["O", 0.3127, 0.3256, 0.6482], ["N", 0.1329, 0.6288, 0.9835], ["Sc", 0.6916, 0.3652, 0.8415], ["Sc", 0.1811, 0.2549, 0.7903], ["O", 0.6905, 0.4518, 0.5343], ["Sc", 0.6892, 0.0755, 0.7851], ["O", 0.7557, 0.4719, 0.9488], ["N", 0.3507, 0.1612, 0.7726], ["Sc", 0.4847, 0.4323, 0.6502], ["N", 0.6216, 0.5517, 0.6386], ["Sc", 0.7891, 0.5178, 0.6539], ["O", 0.628, 0.8209, 0.6589], ["Sc", 0.7236, 0.8879, 0.6021], ["Sc", 0.5276, 0.0872, 0.5909], ["Sc", 0.1784, 0.1145, 0.907], ["O", 0.4456, 0.4523, 0.4936], ["O", 0.5023, 0.9844, 0.8941], ["O", 0.6654, 0.2141, 0.5646], ["N", 0.1299, 0.2435, 0.8583], ["Sc", 0.2353, 0.791, 0.5887], ["O", 0.5911, 0.2153, 0.8145], ["Sc", 0.9791, 0.813, 0.5192], ["Sc", 0.5589, 0.4389, 0.9327], ["O", 0.8605, 0.2773, 0.8638], ["Sc", 0.2898, 0.3582, 0.8769], ["O", 0.0789, 0.0886, 0.786], ["O", 0.5014, 0.7426, 0.8537], ["O", 0.6566, 0.9799, 0.7253], ["O", 0.9544, 0.1125, 0.6506], ["Sc", 0.5157, 0.9454, 0.6878], ["N", 0.138, 0.1466, 0.9734], ["O", 0.8188, 0.5205, 0.8312], ["O", 0.1548, 0.6071, 0.7135], ["N", 0.1815, 0.1308, 0.594], ["O", 0.7882, 0.7656, 0.8782], ["O", 0.4612, 0.3014, 0.9641], ["Sc", 0.2912, 0.0078, 0.6368], ["O", 0.349, 0.8231, 0.6517], ["O", 0.443, 0.4207, 0.5806], ["N", 0.6202, 0.1098, 0.4684], ["Sc", 0.182, 0.7934, 0.8226], ["N", 0.8557, 0.739, 0.7721], ["O", 0.8808, 0.0951, 0.5639], ["O", 0.6166, 0.7453, 0.5759], ["N", 0.5025, 0.3565, 0.7144], ["Sc", 0.5127, 0.6957, 0.6317], ["Sc", 0.7928, 0.0774, 0.6926], ["O", 0.2278, 0.3688, 0.7316], ["O", 0.6027, 0.7044, 0.7487], ["O", 0.1553, 0.461, 0.8986], ["Sc", 0.4684, 0.8163, 0.7896], ["Sc", 0.3429, 0.5281, 0.5426], ["O", 0.0134, 0.8457, 0.8405], ["Sc", 0.9772, 0.1393, 0.8409], ["O", 0.6327, 0.28, 0.9005], ["O", 0.3576, 0.6541, 0.7706], ["Sc", 0.291, 0.7415, 0.7081], ["Sc", 0.4904, 0.5594, 0.7361], ["O", 0.9658, 0.4777, 0.5033], ["N", 0.3308, 0.4182, 0.8162], ["Sc", 0.0438, 0.4734, 0.5838], ["Sc", 0.9559, 0.9323, 0.78], ["O", 0.4277, 0.9491, 0.4872], ["Sc", 0.5479, 0.3325, 0.5375], ["N", 0.7811, 0.0098, 0.9308]]}, "definitions": "The barrier for holes is the channel's valence edge less the insulator's, and that for electrons is the insulator's conduction edge less the channel's. By our own rule, the glass's valence edge passes over one filled level for every 20 anions, which in oxides usually puts it 0.2 to 0.7 eV under the highest, and with nitrogen can put it further. Its conduction edge passes over up to as many empty levels that are spread over fewer than ten atoms.", "run_times": ["r²SCAN and HSE06 on the channel's crystal in our DFT code (8 atoms): 40 s on 16 vCPUs (AMD EPYC).", "melt, quench and vibrations of the glass with PET-MAD, 6 runs (106 atoms): 2,208 to 2,354 s each on 4 vCPUs (AMD EPYC).", "r²SCAN relaxation of the glass in our DFT code, 6 runs (106 atoms): 88 to 335 s each on 16 vCPUs (AMD EPYC, Intel Xeon).", "levels of the glass in our DFT code, once with HSE06 and twice with dielectric-dependent PBE0, 6 runs (106 atoms): 229 to 548 s each on 16 vCPUs (AMD EPYC, Intel Xeon).", "melt and quench of the insulator on the channel with PET-MAD, 10 runs (231 atoms): 506 to 1,883 s each on 16 vCPUs (AMD EPYC, Intel Xeon).", "r²SCAN relaxation of the stack in our DFT code, 10 runs (231 atoms): 159 to 809 s each on 16 vCPUs (AMD EPYC, Intel Xeon)."]}